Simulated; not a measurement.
{"formula": "Cs3As", "space_group": "P6_3cm", "property": "the band gap in LAK, TASK, mTASK or HLE17, semilocal stand-ins for a hybrid", "method": {"name": "a meta-GGA made for gaps, starting from the crystal as relaxed in r²SCAN+rVV10", "program": "VASP 6.6.1", "settings": {"functional": "HLE17"}, "run_in": "HLE17", "in_general": "Each meta-GGA is self-consistent on the ground state's structure and magnetic order, without spin–orbit coupling. Against measured gaps, our mean signed errors for s–p semiconductors and for insulators over 4.5 eV were: TASK +0.1 and −0.5 eV, mTASK +0.4 and +0.5, LAK −0.2 and −2.4, HLE17 −0.3 and −1.7, and r²SCAN −0.6 and −2.5. All were low for oxides with empty d shells, and TASK averaged −0.7 in oxides and fluorides. VASP gives the levels, and our own scripts find the band edges. Any check in GPAW calls Libxc through a wrapper of our own for LAK and HLE17, and makes some of its PAW files afresh.", "caveats": ["HLE17's authors scaled its exchange and correlation empirically, partly to match semiconductors' measured band gaps, and this crystal may have been among those used."]}, "structure": {"cell": {"a": 10.652, "c": 11.097}, "sites": [["Cs", "2a", 0, 0, 0], ["Cs", "4b", "1/3", "2/3", 0.1554], ["Cs", "6c", 0.29, 0, 0.2556], ["Cs", "6c", 0.3705, 0, 0.926], ["As", "6c", 0.3271, 0, 0.5894]], "relaxed_in": "r²SCAN+rVV10", "starting_structure": "a measured one from the Crystallography Open Database"}, "values": {"band_gap_in_HLE17_in_eV": 0.82, "excess_of_the_least_direct_gap_over_the_band_gap_in_HLE17_in_eV": 0.03}, "notes_on_the_results": {"notes": ["Band gap in HLE17, by VASP, on the structure that r²SCAN+rVV10 gave: 0.82 eV, indirect, from M to Γ. The least direct gap is 0.85 eV, at Γ.", "Band gap in r²SCAN+rVV10 itself, by our DFT code in the ground state: 0.39 eV, indirect, from a point near k = (0.25, 0, 0) to Γ. Here k is in the reciprocal axes of the conventional cell."]}, "run_times": {"this_calculation": ["VASP, HLE17 ground state and band-edge search (24 atoms, 3×3×3 k-mesh): 24 min on 16 vCPUs (AMD EPYC)."]}}